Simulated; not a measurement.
{"material": "amorphous Al₀.₅Hf₀.₅O₁.₂₇N₀.₃₂ on InSb", "family": "amorphous insulators on silicon, germanium and other cubic channels", "design": {"channel": "InSb", "host": "Al", "guest": "Hf", "share": 0.5, "nitrogen": 0.2}, "what": "one periodic stack of amorphous Al₀.₅Hf₀.₅O₁.₂₇N₀.₃₂ and InSb(001), with two interfaces", "formula": "Al38Hf38In48N26O106Sb40", "method": "A stack is periodic, with two abrupt interfaces on InSb(001), and has no native oxide, interlayer, hydrogen or fixed charge. Both of the channel's faces end in In. The insulator has just enough extra anions to take the electrons of the faces' cut bonds. The insulator was melted and quenched between the faces by the learned potential PET-MAD, with every mass set to 25 u, under restraints that keep the channel whole, its back bonds free of anions, the anions apart and the film unpolarised. Then r²SCAN relaxed it for up to about eight steps at one k-point, with the channel's inner planes held, and lined up the two sides by the potentials at their atoms. The insulator's edges are medians over 6 cells of the glass alone, which PET-MAD quenched and r²SCAN relaxed. They are from PBE0 with 1/ε∞ of exact exchange, in one snapshot of PET-MAD's zero-point and 300 K vibrations. The channel's edges are HSE06's at r²SCAN's lattice, with the valence edge raised as spin–orbit coupling raises r²SCAN's. The code is our DFT code, but for the channel's lattice and spin–orbit shift and the glass's ε∞, which are VASP's.", "check_against_measurements": {"summary": "This method failed its check, against internal photoemission from one group on 12 channels and photoemission from seven groups on silicon. Between channels, a change in the insulator's conduction edge over the channel's valence edge was 0.68 eV off (root mean square), where 0.5 was allowed and predicting no change gives 0.70. A change of insulator was 0.69 eV off for electrons, against 0.64, and 0.87 for holes, against 0.92. Without silica, both were about twice as far off as predicting no change. Against internal photoemission, the conduction edges of insulators other than silica lay 0.5 eV too low on silicon, on average, and 0.5 eV too high on germanium. Barriers for holes were 0.7 eV too high on average, and Al₂O₃'s and HfO₂'s on silicon 0.9 to 2.3 eV too high. Nine of the alloy channels weren't compared, SiGe among them. The channel's gap, which the barrier for electrons subtracts, is unchecked, as are the density, the permittivity and the bonds.", "properties": {}}, "caveats": ["The potential feels no long-range field, and it sets where the ions near the interface end up, and so the interface's dipole. Melting eight pairs again in r²SCAN moved their mean barriers by up to 0.7 eV, and the standard errors leave that out.", "A stack has a gap if r²SCAN gives it over 0.3 eV at its one k-point. The others are averaged in, and the mean is unsound if they are the majority.", "By our own rule, a cell is partly crystallised if its cations' strongest Bragg peak is over half a perfect crystal's. Glassy ones have 0.15 to 0.4 of it, and some lie between.", "The hybrid's gaps of these glasses can miss those of real films by about 2 eV either way. Silica's is 9.9 eV against a measured 8.9 (Afanas'ev and Stesmans, 2000)."], "caution": "Some of these results are doubtful; see the notes after them.", "against_photoemission": "This very pair wasn't compared. In the check's Al₂O₃ on InSb, the insulator's conduction edge over the channel's valence edge is 0.12 eV above one group's measured value, and the barrier for holes is 0.94 eV above what follows from that group's gap of the insulator. Nitrogen moves the valence edge, and this design may miss by another amount.", "this_stack": {"electron_barrier_ev": 3.192, "hole_barrier_ev": 2.303, "r2scan_gap_at_one_k_point_ev": 0.088}, "mean_of_all_stacks": {"electron_barrier_ev": 2.997, "hole_barrier_ev": 2.497, "percent_with_a_gap": 90.0}, "partly_crystallised": false, "strongest_bragg_peak_of_the_cations": 0.209, "mean_atom_of_the_channel_faces": {"bonds_to_insulator_anions": 2.25, "bonds_to_insulator_cations": 0.375, "bonds_along_the_face": 0.125, "share_with_under_four_bonds": 0.062}, "largest_force_left_ev_angstrom": 0.121, "quench_ps": 14.1, "structure_from_learned_potential": {"lattice_angstrom": [[13.113, 0.0, 0.0], [0.0, 13.113, 0.0], [0.0, 0.0, 32.783]], "sites_fractional": [["In", 0.0317, 0.9657, 0.4972], ["In", 0.2076, 0.2351, 0.4885], ["In", 0.0572, 0.5158, 0.5084], ["In", 0.2178, 0.7286, 0.5052], ["In", 0.5341, 0.056, 0.4883], ["In", 0.8065, 0.2336, 0.5032], ["In", 0.4942, 0.5009, 0.5006], ["In", 0.724, 0.7022, 0.4927], ["Sb", 0.1078, 0.3801, 0.4437], ["Sb", 0.3688, 0.1368, 0.4466], ["Sb", 0.1348, 0.8491, 0.4418], ["Sb", 0.3691, 0.6278, 0.4524], ["Sb", 0.638, 0.3596, 0.4535], ["Sb", 0.8912, 0.0948, 0.4489], ["Sb", 0.622, 0.8724, 0.454], ["Sb", 0.89, 0.6067, 0.4543], ["In", 0.9883, 0.2397, 0.3981], ["In", 0.2508, 0.9975, 0.3992], ["In", 0.9882, 0.7377, 0.3984], ["In", 0.2516, 0.5017, 0.4], ["In", 0.5089, 0.2575, 0.3993], ["In", 0.746, 0.9943, 0.3998], ["In", 0.4951, 0.7475, 0.4005], ["In", 0.7494, 0.4926, 0.4025], ["Sb", 0.125, 0.125, 0.35], ["Sb", 0.375, 0.375, 0.35], ["Sb", 0.125, 0.625, 0.35], ["Sb", 0.375, 0.875, 0.35], ["Sb", 0.625, 0.125, 0.35], ["Sb", 0.875, 0.375, 0.35], ["Sb", 0.625, 0.625, 0.35], ["Sb", 0.875, 0.875, 0.35], ["In", 0.0, 0.0, 0.3], ["In", 0.25, 0.25, 0.3], ["In", 0.0, 0.5, 0.3], ["In", 0.25, 0.75, 0.3], ["In", 0.5, 0.0, 0.3], ["In", 0.75, 0.25, 0.3], ["In", 0.5, 0.5, 0.3], ["In", 0.75, 0.75, 0.3], ["Sb", 0.125, 0.375, 0.25], ["Sb", 0.375, 0.125, 0.25], ["Sb", 0.125, 0.875, 0.25], ["Sb", 0.375, 0.625, 0.25], ["Sb", 0.625, 0.375, 0.25], ["Sb", 0.875, 0.125, 0.25], ["Sb", 0.625, 0.875, 0.25], ["Sb", 0.875, 0.625, 0.25], ["In", 0.0, 0.25, 0.2], ["In", 0.25, 0.0, 0.2], ["In", 0.0, 0.75, 0.2], ["In", 0.25, 0.5, 0.2], ["In", 0.5, 0.25, 0.2], ["In", 0.75, 0.0, 0.2], ["In", 0.5, 0.75, 0.2], ["In", 0.75, 0.5, 0.2], ["Sb", 0.125, 0.125, 0.15], ["Sb", 0.375, 0.375, 0.15], ["Sb", 0.125, 0.625, 0.15], ["Sb", 0.375, 0.875, 0.15], ["Sb", 0.625, 0.125, 0.15], ["Sb", 0.875, 0.375, 0.15], ["Sb", 0.625, 0.625, 0.15], ["Sb", 0.875, 0.875, 0.15], ["In", 0.9945, 0.005, 0.1014], ["In", 0.2466, 0.2512, 0.1], ["In", 0.0014, 0.4985, 0.0985], ["In", 0.2482, 0.752, 0.1007], ["In", 0.5156, 0.9886, 0.0987], ["In", 0.7424, 0.2555, 0.0962], ["In", 0.5024, 0.5016, 0.0989], ["In", 0.7402, 0.7601, 0.0986], ["Sb", 0.1145, 0.363, 0.0473], ["Sb", 0.3908, 0.1335, 0.0556], ["Sb", 0.125, 0.8834, 0.0553], ["Sb", 0.3778, 0.6385, 0.0491], ["Sb", 0.6194, 0.3841, 0.0436], ["Sb", 0.8733, 0.1187, 0.0471], ["Sb", 0.6246, 0.8718, 0.0413], ["Sb", 0.8968, 0.6543, 0.054], ["In", 0.0199, 0.1989, 0.9919], ["In", 0.2609, 0.0087, 0.0114], ["In", 0.0177, 0.7783, 0.9941], ["In", 0.2538, 0.4983, 0.0081], ["In", 0.4053, 0.3238, 0.0106], ["In", 0.8096, 0.9623, 0.9907], ["In", 0.4321, 0.7722, 0.9828], ["In", 0.7439, 0.5503, 0.0148], ["Hf", 0.7692, 0.9533, 0.6413], ["O", 0.5649, 0.3508, 0.7616], ["Al", 0.1263, 0.7191, 0.589], ["N", 0.4875, 0.0655, 0.6312], ["O", 0.452, 0.4557, 0.9291], ["O", 0.9491, 0.2962, 0.7649], ["O", 0.0005, 0.4616, 0.5715], ["Hf", 0.1508, 0.3435, 0.5965], ["O", 0.6386, 0.5847, 0.5905], ["O", 0.718, 0.6137, 0.8252], ["O", 0.9532, 0.0379, 0.7341], ["O", 0.0505, 0.9073, 0.8121], ["O", 0.7727, 0.7337, 0.5517], ["Hf", 0.647, 0.7339, 0.935], ["O", 0.7943, 0.4448, 0.5462], ["Al", 0.9711, 0.087, 0.6846], ["O", 0.3813, 0.6059, 0.8443], ["Hf", 0.4391, 0.2951, 0.8009], ["O", 0.4573, 0.8815, 0.6658], ["O", 0.3154, 0.8841, 0.9755], ["Hf", 0.0907, 0.8218, 0.6932], ["Al", 0.0966, 0.5735, 0.6767], ["Hf", 0.3614, 0.7692, 0.6261], ["O", 0.5308, 0.0378, 0.8942], ["O", 0.7021, 0.1549, 0.7523], ["Hf", 0.8873, 0.1345, 0.8854], ["O", 0.2748, 0.2857, 0.809], ["O", 0.6466, 0.1809, 0.8359], ["Al", 0.2851, 0.5603, 0.5714], ["N", 0.8525, 0.592, 0.6218], ["Al", 0.5738, 0.8784, 0.8157], ["O", 0.2684, 0.4516, 0.6038], ["O", 0.5026, 0.724, 0.7194], ["O", 0.9844, 0.6279, 0.8718], ["Al", 0.6552, 0.5472, 0.7042], ["O", 0.2394, 0.9454, 0.8079], ["Hf", 0.601, 0.5502, 0.8487], ["Hf", 0.3721, 0.1627, 0.6109], ["N", 0.5504, 0.6306, 0.899], ["N", 0.9657, 0.8017, 0.7272], ["Al", 0.7528, 0.193, 0.8007], ["O", 0.7281, 0.2807, 0.9849], ["O", 0.6818, 0.074, 0.9573], ["O", 0.4383, 0.2017, 0.8529], ["O", 0.2035, 0.5911, 0.8729], ["Al", 0.4321, 0.967, 0.9196], ["Al", 0.5053, 0.0169, 0.7612], ["Al", 0.6771, 0.2031, 0.9474], ["N", 0.7801, 0.0229, 0.8806], ["Al", 0.2682, 0.9911, 0.7567], ["Hf", 0.3473, 0.5681, 0.9041], ["Al", 0.2173, 0.3946, 0.8323], ["O", 0.7577, 0.556, 0.7416], ["O", 0.2581, 0.0657, 0.5859], ["Hf", 0.7816, 0.3052, 0.6686], ["Hf", 0.3687, 0.3908, 0.6497], ["O", 0.8929, 0.4404, 0.8712], ["O", 0.4282, 0.2302, 0.5623], ["O", 0.1308, 0.4491, 0.6919], ["N", 0.3324, 0.7167, 0.7779], ["O", 0.6368, 0.5754, 0.5088], ["Al", 0.8889, 0.3806, 0.5708], ["O", 0.3376, 0.277, 0.9387], ["N", 0.393, 0.9633, 0.7376], ["O", 0.2512, 0.2682, 0.6352], ["O", 0.632, 0.2571, 0.688], ["Al", 0.2458, 0.375, 0.9265], ["O", 0.088, 0.3879, 0.8437], ["Hf", 0.2308, 0.2031, 0.698], ["N", 0.7011, 0.6614, 0.6773], ["N", 0.6862, 0.4675, 0.8917], ["Al", 0.4302, 0.0112, 0.6839], ["Al", 0.5058, 0.4729, 0.7595], ["O", 0.4934, 0.779, 0.8356], ["N", 0.153, 0.2996, 0.7434], ["N", 0.7439, 0.8567, 0.9466], ["Al", 0.1809, 0.2069, 0.7845], ["O", 0.9916, 0.6884, 0.5641], ["N", 0.9469, 0.8952, 0.9577], ["Al", 0.0207, 0.9888, 0.9273], ["Hf", 0.9399, 0.3893, 0.8129], ["Hf", 0.9638, 0.0348, 0.7921], ["Hf", 0.2356, 0.6296, 0.8139], ["O", 0.4689, 0.6527, 0.6369], ["O", 0.3305, 0.7111, 0.6837], ["Al", 0.5073, 0.5605, 0.6008], ["O", 0.5309, 0.5791, 0.7912], ["O", 0.6717, 0.8716, 0.8512], ["Hf", 0.6395, 0.7958, 0.7082], ["O", 0.0542, 0.0693, 0.585], ["O", 0.777, 0.6835, 0.9083], ["O", 0.5191, 0.0057, 0.8152], ["O", 0.1381, 0.0841, 0.5057], ["O", 0.4893, 0.1722, 0.7683], ["O", 0.0946, 0.1171, 0.8058], ["O", 0.8866, 0.8327, 0.8725], ["Al", 0.8932, 0.7831, 0.5626], ["O", 0.8316, 0.3038, 0.6117], ["O", 0.1641, 0.1273, 0.9833], ["O", 0.9703, 0.512, 0.7817], ["O", 0.1194, 0.7774, 0.8841], ["Al", 0.7988, 0.9141, 0.8458], ["O", 0.3535, 0.8874, 0.888], ["Al", 0.4462, 0.7771, 0.8898], ["O", 0.9311, 0.2751, 0.5418], ["O", 0.3328, 0.3173, 0.706], ["Al", 0.4327, 0.6166, 0.6886], ["O", 0.2622, 0.6754, 0.5998], ["O", 0.3862, 0.4259, 0.7721], ["N", 0.1848, 0.2557, 0.5509], ["N", 0.8977, 0.0486, 0.6355], ["O", 0.0292, 0.2765, 0.6185], ["Al", 0.5887, 0.2317, 0.7379], ["Hf", 0.2306, 0.8338, 0.9253], ["N", 0.8549, 0.8362, 0.6146], ["Hf", 0.8691, 0.5592, 0.909], ["Al", 0.5532, 0.2705, 0.5591], ["O", 0.86, 0.1269, 0.8163], ["O", 0.8055, 0.4761, 0.9586], ["Al", 0.1547, 0.8472, 0.785], ["O", 0.9745, 0.5835, 0.7008], ["Al", 0.9731, 0.5818, 0.5965], ["O", 0.6691, 0.9881, 0.5887], ["Al", 0.683, 0.1136, 0.5716], ["O", 0.7438, 0.7621, 0.7528], ["O", 0.5268, 0.5269, 0.7116], ["O", 0.8898, 0.2079, 0.6904], ["N", 0.5255, 0.8497, 0.9295], ["Al", 0.8425, 0.8602, 0.7439], ["Hf", 0.7372, 0.6954, 0.6174], ["O", 0.9624, 0.1082, 0.94], ["Hf", 0.6801, 0.3281, 0.865], ["O", 0.8993, 0.6994, 0.797], ["Hf", 0.9998, 0.7576, 0.8427], ["O", 0.6492, 0.8361, 0.6419], ["O", 0.5823, 0.8895, 0.7618], ["O", 0.9548, 0.2587, 0.8631], ["Al", 0.4442, 0.6773, 0.8052], ["O", 0.7147, 0.4458, 0.6767], ["Hf", 0.5388, 0.9243, 0.6139], ["Hf", 0.2486, 0.4259, 0.7348], ["N", 0.7545, 0.9297, 0.7057], ["Al", 0.5759, 0.1765, 0.6482], ["N", 0.1822, 0.5862, 0.5342], ["N", 0.1607, 0.9802, 0.9174], ["O", 0.1655, 0.8143, 0.5528], ["O", 0.0858, 0.6, 0.6248], ["Al", 0.8173, 0.3421, 0.955], ["N", 0.1125, 0.7153, 0.7974], ["N", 0.1997, 0.879, 0.7336], ["N", 0.5305, 0.3838, 0.8451], ["Hf", 0.3617, 0.8055, 0.7286], ["O", 0.0708, 0.8058, 0.628], ["O", 0.5791, 0.3994, 0.5477], ["Al", 0.1579, 0.1187, 0.5564], ["Hf", 0.0997, 0.6249, 0.9182], ["Hf", 0.8407, 0.5458, 0.6803], ["O", 0.4459, 0.8411, 0.5828], ["O", 0.363, 0.065, 0.9432], ["N", 0.3526, 0.7104, 0.9255], ["O", 0.0805, 0.1743, 0.6865], ["O", 0.5549, 0.0599, 0.7121], ["Hf", 0.2036, 0.0022, 0.638], ["O", 0.6293, 0.2183, 0.6], ["O", 0.0139, 0.4995, 0.9296], ["Hf", 0.9294, 0.1738, 0.5953], ["Hf", 0.2385, 0.1379, 0.9287], ["Al", 0.5361, 0.1081, 0.8488], ["O", 0.9014, 0.4012, 0.6838], ["O", 0.5791, 0.2645, 0.9182], ["O", 0.9478, 0.6874, 0.9436], ["Hf", 0.0182, 0.3589, 0.9014], ["Hf", 0.1521, 0.0146, 0.8529], ["O", 0.256, 0.8697, 0.6438], ["O", 0.7765, 0.3235, 0.8159], ["O", 0.1449, 0.2882, 0.9233], ["Hf", 0.4491, 0.3179, 0.8952], ["O", 0.8454, 0.9229, 0.7944], ["O", 0.2489, 0.1221, 0.7522], ["O", 0.0653, 0.9768, 0.6659], ["O", 0.8084, 0.1312, 0.5577], ["Hf", 0.0105, 0.31, 0.7114], ["O", 0.61, 0.1579, 0.528], ["O", 0.4194, 0.5608, 0.5584], ["O", 0.3012, 0.4, 0.8758], ["O", 0.455, 0.2559, 0.6476], ["O", 0.1333, 0.6761, 0.7084], ["O", 0.2281, 0.1348, 0.8683], ["Al", 0.6932, 0.0562, 0.7116], ["Al", 0.7769, 0.6497, 0.7809], ["Hf", 0.9847, 0.9284, 0.6092], ["O", 0.9453, 0.3098, 0.9537], ["O", 0.2107, 0.4912, 0.7921], ["N", 0.304, 0.079, 0.6708], ["Hf", 0.0063, 0.6555, 0.7551], ["Hf", 0.5944, 0.512, 0.9387], ["N", 0.2322, 0.5063, 0.9445], ["O", 0.9983, 0.0272, 0.8711], ["O", 0.3391, 0.5089, 0.6904], ["O", 0.4892, 0.45, 0.6277], ["O", 0.954, 0.8992, 0.547], ["Al", 0.6765, 0.4975, 0.5506], ["N", 0.6331, 0.626, 0.978], ["Al", 0.8656, 0.7961, 0.926], ["O", 0.1502, 0.7274, 0.961], ["O", 0.7744, 0.2516, 0.9101], ["O", 0.6957, 0.0939, 0.659], ["Hf", 0.6657, 0.9672, 0.9136]]}, "structure_after_r2scan": {"lattice_angstrom": [[13.113, 0.0, 0.0], [0.0, 13.113, 0.0], [0.0, 0.0, 32.783]], "sites_fractional": [["In", 0.0785, 0.9256, 0.5099], ["In", 0.2184, 0.2227, 0.4921], ["In", 0.0485, 0.5069, 0.5088], ["In", 0.2191, 0.7072, 0.4993], ["In", 0.5314, 0.0494, 0.4907], ["In", 0.8053, 0.2354, 0.5], ["In", 0.492, 0.5004, 0.5024], ["In", 0.7238, 0.7042, 0.4975], ["Sb", 0.1128, 0.3682, 0.4466], ["Sb", 0.3731, 0.132, 0.4459], ["Sb", 0.1367, 0.8408, 0.4383], ["Sb", 0.3765, 0.6224, 0.4496], ["Sb", 0.6384, 0.3598, 0.4553], ["Sb", 0.9063, 0.0901, 0.4525], ["Sb", 0.6305, 0.8741, 0.4549], ["Sb", 0.8865, 0.6064, 0.4565], ["In", 0.9857, 0.2375, 0.3992], ["In", 0.2493, 0.9964, 0.399], ["In", 0.9823, 0.734, 0.3983], ["In", 0.2471, 0.4962, 0.4005], ["In", 0.5107, 0.2583, 0.3994], ["In", 0.7567, 0.0053, 0.4016], ["In", 0.5014, 0.7536, 0.401], ["In", 0.7492, 0.4928, 0.403], ["Sb", 0.125, 0.125, 0.35], ["Sb", 0.375, 0.375, 0.35], ["Sb", 0.125, 0.625, 0.35], ["Sb", 0.375, 0.875, 0.35], ["Sb", 0.625, 0.125, 0.35], ["Sb", 0.875, 0.375, 0.35], ["Sb", 0.625, 0.625, 0.35], ["Sb", 0.875, 0.875, 0.35], ["In", 0.0, 0.0, 0.3], ["In", 0.25, 0.25, 0.3], ["In", 0.0, 0.5, 0.3], ["In", 0.25, 0.75, 0.3], ["In", 0.5, 0.0, 0.3], ["In", 0.75, 0.25, 0.3], ["In", 0.5, 0.5, 0.3], ["In", 0.75, 0.75, 0.3], ["Sb", 0.125, 0.375, 0.25], ["Sb", 0.375, 0.125, 0.25], ["Sb", 0.125, 0.875, 0.25], ["Sb", 0.375, 0.625, 0.25], ["Sb", 0.625, 0.375, 0.25], ["Sb", 0.875, 0.125, 0.25], ["Sb", 0.625, 0.875, 0.25], ["Sb", 0.875, 0.625, 0.25], ["In", 0.0, 0.25, 0.2], ["In", 0.25, 0.0, 0.2], ["In", 0.0, 0.75, 0.2], ["In", 0.25, 0.5, 0.2], ["In", 0.5, 0.25, 0.2], ["In", 0.75, 0.0, 0.2], ["In", 0.5, 0.75, 0.2], ["In", 0.75, 0.5, 0.2], ["Sb", 0.125, 0.125, 0.15], ["Sb", 0.375, 0.375, 0.15], ["Sb", 0.125, 0.625, 0.15], ["Sb", 0.375, 0.875, 0.15], ["Sb", 0.625, 0.125, 0.15], ["Sb", 0.875, 0.375, 0.15], ["Sb", 0.625, 0.625, 0.15], ["Sb", 0.875, 0.875, 0.15], ["In", 0.993, 0.0066, 0.1012], ["In", 0.2444, 0.2535, 0.1003], ["In", 0.0003, 0.4998, 0.0986], ["In", 0.2444, 0.7556, 0.1007], ["In", 0.5131, 0.9918, 0.099], ["In", 0.741, 0.2559, 0.0965], ["In", 0.4977, 0.5049, 0.0999], ["In", 0.7398, 0.7616, 0.0994], ["Sb", 0.1124, 0.3626, 0.0461], ["Sb", 0.385, 0.1346, 0.0548], ["Sb", 0.1237, 0.8864, 0.0538], ["Sb", 0.3761, 0.6428, 0.0477], ["Sb", 0.6164, 0.3889, 0.0453], ["Sb", 0.8645, 0.1177, 0.0484], ["Sb", 0.6188, 0.8704, 0.0427], ["Sb", 0.8921, 0.6531, 0.0537], ["In", 0.0047, 0.2037, 0.9929], ["In", 0.2539, 0.0158, 0.0085], ["In", 0.0039, 0.7836, 0.9947], ["In", 0.2442, 0.5077, 0.0089], ["In", 0.4045, 0.3183, 0.0067], ["In", 0.793, 0.962, 0.9921], ["In", 0.4181, 0.7701, 0.9792], ["In", 0.7322, 0.5587, 0.0144], ["Hf", 0.7632, 0.9547, 0.6437], ["O", 0.5454, 0.3443, 0.7617], ["Al", 0.1219, 0.7324, 0.5888], ["N", 0.4671, 0.0617, 0.6309], ["O", 0.436, 0.4583, 0.9323], ["O", 0.9268, 0.2919, 0.7701], ["O", 0.9986, 0.4667, 0.5753], ["Hf", 0.1425, 0.3436, 0.5965], ["O", 0.6315, 0.5799, 0.5931], ["O", 0.7019, 0.6104, 0.8265], ["O", 0.9377, 0.0414, 0.7346], ["O", 0.0309, 0.913, 0.8129], ["O", 0.772, 0.7378, 0.5562], ["Hf", 0.6314, 0.7369, 0.9333], ["O", 0.7941, 0.463, 0.5474], ["Al", 0.9524, 0.0962, 0.6856], ["O", 0.3642, 0.6146, 0.8439], ["Hf", 0.4211, 0.2959, 0.8027], ["O", 0.5064, 0.8974, 0.6762], ["O", 0.3146, 0.8947, 0.9714], ["Hf", 0.0574, 0.8325, 0.6964], ["Al", 0.096, 0.5881, 0.6791], ["Hf", 0.3601, 0.7529, 0.6251], ["O", 0.51, 0.0421, 0.8981], ["O", 0.6809, 0.1488, 0.7553], ["Hf", 0.8701, 0.1367, 0.887], ["O", 0.2562, 0.2921, 0.8102], ["O", 0.6245, 0.1806, 0.8388], ["Al", 0.2782, 0.5557, 0.5703], ["N", 0.851, 0.5975, 0.6257], ["Al", 0.5583, 0.8854, 0.8158], ["O", 0.2584, 0.4538, 0.6053], ["O", 0.4821, 0.7273, 0.7221], ["O", 0.9727, 0.6328, 0.8733], ["Al", 0.6502, 0.5523, 0.7068], ["O", 0.2204, 0.9489, 0.808], ["Hf", 0.5831, 0.5492, 0.8497], ["Hf", 0.3526, 0.1613, 0.6141], ["N", 0.5307, 0.6282, 0.9002], ["N", 0.9386, 0.7998, 0.7305], ["Al", 0.7306, 0.1918, 0.8031], ["O", 0.7064, 0.2887, 0.9868], ["O", 0.6637, 0.0774, 0.9607], ["O", 0.4165, 0.2047, 0.856], ["O", 0.1898, 0.5918, 0.8743], ["Al", 0.4101, 0.9695, 0.9237], ["Al", 0.4829, 0.0231, 0.7641], ["Al", 0.6587, 0.206, 0.9499], ["N", 0.7615, 0.0272, 0.8837], ["Al", 0.2529, 0.9959, 0.7574], ["Hf", 0.3386, 0.5733, 0.9037], ["Al", 0.2003, 0.4002, 0.8346], ["O", 0.7545, 0.5624, 0.743], ["O", 0.2314, 0.0554, 0.5951], ["Hf", 0.7653, 0.3108, 0.6687], ["Hf", 0.3566, 0.3885, 0.6529], ["O", 0.8772, 0.4452, 0.8738], ["O", 0.4126, 0.2348, 0.567], ["O", 0.1403, 0.4687, 0.6929], ["N", 0.3121, 0.7175, 0.7769], ["O", 0.6308, 0.5796, 0.5113], ["Al", 0.8815, 0.3905, 0.5724], ["O", 0.3218, 0.2858, 0.9438], ["N", 0.3767, 0.9576, 0.7383], ["O", 0.2363, 0.271, 0.6379], ["O", 0.6226, 0.2549, 0.689], ["Al", 0.2303, 0.3823, 0.929], ["O", 0.0713, 0.3906, 0.8462], ["Hf", 0.2115, 0.2048, 0.6999], ["N", 0.6868, 0.6662, 0.6788], ["N", 0.6676, 0.4679, 0.893], ["Al", 0.4198, 0.0085, 0.6855], ["Al", 0.4932, 0.4701, 0.7603], ["O", 0.4775, 0.7828, 0.8339], ["N", 0.1329, 0.3061, 0.7453], ["N", 0.7266, 0.8591, 0.9475], ["Al", 0.1615, 0.2123, 0.7866], ["O", 0.9926, 0.6949, 0.5674], ["N", 0.9308, 0.8994, 0.959], ["Al", 0.0042, 0.9938, 0.9289], ["Hf", 0.9214, 0.3903, 0.8164], ["Hf", 0.9434, 0.0394, 0.7926], ["Hf", 0.2171, 0.6351, 0.8157], ["O", 0.4647, 0.6436, 0.639], ["O", 0.319, 0.6992, 0.6818], ["Al", 0.5011, 0.5496, 0.6029], ["O", 0.5136, 0.5784, 0.7922], ["O", 0.6528, 0.8768, 0.8531], ["Hf", 0.6183, 0.8031, 0.7066], ["O", 0.0257, 0.079, 0.576], ["O", 0.763, 0.6873, 0.9083], ["O", 0.4918, 0.0056, 0.8187], ["O", 0.1596, 0.0645, 0.5107], ["O", 0.4682, 0.1691, 0.7733], ["O", 0.0737, 0.1221, 0.8071], ["O", 0.8702, 0.8381, 0.8742], ["Al", 0.8922, 0.7872, 0.5682], ["O", 0.8196, 0.313, 0.6118], ["O", 0.1492, 0.132, 0.9848], ["O", 0.9546, 0.5118, 0.7842], ["O", 0.1081, 0.7832, 0.8834], ["Al", 0.7802, 0.9193, 0.8485], ["O", 0.3369, 0.8959, 0.8874], ["Al", 0.4272, 0.786, 0.8875], ["O", 0.9195, 0.2882, 0.5408], ["O", 0.3163, 0.3145, 0.7092], ["Al", 0.4269, 0.6141, 0.692], ["O", 0.255, 0.6806, 0.5938], ["O", 0.3729, 0.4285, 0.7746], ["N", 0.1809, 0.249, 0.5532], ["N", 0.8856, 0.0607, 0.6354], ["O", 0.0189, 0.2781, 0.6163], ["Al", 0.5665, 0.2222, 0.7378], ["Hf", 0.2147, 0.8398, 0.9245], ["N", 0.8664, 0.8449, 0.6197], ["Hf", 0.8565, 0.5656, 0.9106], ["Al", 0.5386, 0.272, 0.5629], ["O", 0.84, 0.1282, 0.8191], ["O", 0.7886, 0.4806, 0.9592], ["Al", 0.134, 0.8544, 0.7854], ["O", 0.9733, 0.5813, 0.7032], ["Al", 0.972, 0.5882, 0.6], ["O", 0.6636, 0.9921, 0.5885], ["Al", 0.6711, 0.1181, 0.5719], ["O", 0.7162, 0.7651, 0.7568], ["O", 0.5237, 0.5291, 0.7144], ["O", 0.8671, 0.2117, 0.6934], ["N", 0.5082, 0.8511, 0.9296], ["Al", 0.8163, 0.8594, 0.748], ["Hf", 0.7262, 0.6913, 0.6197], ["O", 0.9476, 0.1137, 0.9417], ["Hf", 0.6616, 0.3274, 0.8674], ["O", 0.8819, 0.7022, 0.7995], ["Hf", 0.9829, 0.7632, 0.8444], ["O", 0.6566, 0.8328, 0.6375], ["O", 0.5746, 0.912, 0.7627], ["O", 0.9359, 0.2635, 0.8661], ["Al", 0.428, 0.6806, 0.8032], ["O", 0.7068, 0.4509, 0.6788], ["Hf", 0.5385, 0.9279, 0.6165], ["Hf", 0.2366, 0.4266, 0.7379], ["N", 0.7404, 0.9292, 0.7071], ["Al", 0.5596, 0.1717, 0.6507], ["N", 0.185, 0.5681, 0.5289], ["N", 0.1447, 0.9869, 0.919], ["O", 0.1613, 0.8083, 0.5441], ["O", 0.0832, 0.6215, 0.6276], ["Al", 0.7986, 0.3462, 0.9562], ["N", 0.0946, 0.7216, 0.798], ["N", 0.1747, 0.8901, 0.7327], ["N", 0.5119, 0.3849, 0.8469], ["Hf", 0.3308, 0.8029, 0.7266], ["O", 0.1021, 0.8381, 0.6251], ["O", 0.5742, 0.3994, 0.5495], ["Al", 0.1474, 0.1148, 0.5596], ["Hf", 0.0887, 0.6276, 0.9195], ["Hf", 0.8373, 0.5477, 0.6837], ["O", 0.4494, 0.8339, 0.588], ["O", 0.3447, 0.0755, 0.9453], ["N", 0.3348, 0.7168, 0.9233], ["O", 0.0591, 0.1824, 0.6892], ["O", 0.5306, 0.0813, 0.714], ["Hf", 0.2051, 0.9802, 0.6472], ["O", 0.6162, 0.2173, 0.6029], ["O", 0.0007, 0.5047, 0.9316], ["Hf", 0.9147, 0.1818, 0.5928], ["Hf", 0.2184, 0.1442, 0.9294], ["Al", 0.512, 0.1088, 0.8515], ["O", 0.8918, 0.4026, 0.6854], ["O", 0.5595, 0.2669, 0.9215], ["O", 0.9327, 0.6928, 0.9448], ["Hf", 0.0014, 0.3633, 0.904], ["Hf", 0.1334, 0.0198, 0.8534], ["O", 0.3114, 0.8792, 0.6548], ["O", 0.756, 0.3225, 0.8186], ["O", 0.1297, 0.2951, 0.9261], ["Hf", 0.4314, 0.3208, 0.8969], ["O", 0.8256, 0.9269, 0.7968], ["O", 0.2309, 0.1266, 0.755], ["O", 0.0533, 0.9853, 0.6672], ["O", 0.793, 0.1425, 0.5553], ["Hf", 0.9872, 0.3085, 0.7171], ["O", 0.5908, 0.1599, 0.5303], ["O", 0.4142, 0.5581, 0.5602], ["O", 0.2851, 0.4031, 0.8783], ["O", 0.4389, 0.2494, 0.6515], ["O", 0.1177, 0.6963, 0.7095], ["O", 0.2066, 0.1415, 0.8693], ["Al", 0.6692, 0.0498, 0.7147], ["Al", 0.7593, 0.655, 0.7832], ["Hf", 0.9802, 0.947, 0.6097], ["O", 0.927, 0.3157, 0.9562], ["O", 0.1954, 0.4963, 0.7945], ["N", 0.2905, 0.0824, 0.6755], ["Hf", 0.9889, 0.6558, 0.7583], ["Hf", 0.5792, 0.5138, 0.9402], ["N", 0.2194, 0.5148, 0.946], ["O", 0.981, 0.0301, 0.8732], ["O", 0.3419, 0.504, 0.694], ["O", 0.479, 0.4386, 0.6282], ["O", 0.9562, 0.8964, 0.549], ["Al", 0.6713, 0.4987, 0.552], ["N", 0.6198, 0.6323, 0.9779], ["Al", 0.8493, 0.8004, 0.9274], ["O", 0.1373, 0.7347, 0.9615], ["O", 0.7563, 0.2537, 0.9133], ["O", 0.6705, 0.0799, 0.6611], ["Hf", 0.6463, 0.9726, 0.9162]]}, "definitions": "The barrier for holes is the channel's valence edge less the insulator's, and that for electrons is the insulator's conduction edge less the channel's. By our own rule, the glass's valence edge passes over one filled level for every 20 anions, which in oxides usually puts it 0.2 to 0.7 eV under the highest, and with nitrogen can put it further. Its conduction edge passes over up to as many empty levels that are spread over fewer than ten atoms.", "notes_on_the_results": {"caveats": ["The channel has next to no gap in this calculation, and any that the real one has would lower the barrier for electrons."]}, "run_times": ["r²SCAN and HSE06 on the channel's crystal in our DFT code (8 atoms): 59 s on 16 vCPUs (AMD EPYC).", "melt, quench and vibrations of the glass with PET-MAD, 6 runs (114 atoms): 3,104 to 4,281 s each on 4 vCPUs (AMD EPYC).", "r²SCAN relaxation of the glass in our DFT code, 6 runs (114 atoms): 205 to 747 s each on 16 vCPUs (Intel Xeon).", "levels of the glass in our DFT code, once with HSE06 and twice with dielectric-dependent PBE0, 6 runs (114 atoms): 409 to 640 s each on 16 vCPUs (AMD EPYC).", "melt and quench of the insulator on the channel with PET-MAD, 10 runs (296 atoms): 1,260 to 3,901 s each on 16 vCPUs (AMD EPYC).", "r²SCAN relaxation of the stack in our DFT code, 10 runs (296 atoms): 622 to 1,046 s each on 16 vCPUs (AMD EPYC, Intel Xeon)."]}